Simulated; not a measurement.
{"material": "amorphous SiO₂/largely crystalline HfO₂ with an oxide layer of 75% Sr and 25% Li", "family": "dipole layers between amorphous silica and largely crystalline hafnia", "design": {"dopant": "Sr", "codopant": "Li", "share": 25}, "added_cations_1e14_per_cm2": {"Li": 1.81, "Sr": 5.44}, "method": "Learned potentials made this structure. NEP89 quenched the two films, and PET-MAD relaxed them, and then, with every mass set to 25 u, melted the middle of the stack at 5000 K, held it at 3200 K for 4.5 ps, cooled it to 1400 K in 9 ps and then to 100 K, and relaxed it. r²SCAN at 500 eV (PAW, Γ point, dipole correction) then relaxed it for up to 12 steps, towards 0.12 eV/Å. Atoms tagged 0 stayed where the potentials put them, and those tagged 2 moved as one body. The undoped stacks' and crystalline oxides' values were calculated beforehand in the DFT code, with the same PAW files. A threshold shift is the vacuum step of a blank, which is the same stack with a layer of HfO₂, less this stack's.", "check_against_measurements": "This method missed its check: for six elements, differences between mean shifts were 0.32 V off, where 0.25 was allowed and predicting no change gives 0.44. That supports a large change's direction, and not its size. The other quantities are unchecked. No measured shift was compared for Li. Measured with Sr alone, in other stacks: the most negative of five caps of unknown dose (Kirsch et al., Applied Physics Letters, 2008), whose shifts were 0.25 to 0.6 V in size (Sivasubramani et al., VLSI Symposium 2007).", "limits": "There is no silicon channel, gate metal or fixed charge, and the layer was put at the interface by hand. The potentials have no explicit long-range electrostatics. PET-MAD's energies favour large dipoles more than r²SCAN's do, so it probably exaggerates differences between layers. The slab's free faces can set its gap. The melt's height is fixed by an assumed volume for each oxide, which the added thickness mostly repeats.", "note": "This is one small glass. Its step scatters from glass to glass by 0.6 to 1.2 V, depending on the layer, so only the mean of many is a prediction. A state's shares are as the DFT code divides it among the atoms, and another division would give other shares.", "zero_of_the_shifts": "The blank only adds HfO₂ to HfO₂, which should shift nothing, yet its vacuum step lies 0.26 ± 0.05 V from that of the stack with no layer, for an unknown cause. So the zero of these shifts is unsure by about that much, and those from the blank were mostly more negative than the measured ones.", "threshold_shift_of_all_cells_V": {"mean": -1.219, "standard_error": 0.075, "cells": 128, "mean_from_the_stack_with_no_layer": -0.954}, "r2SCAN": {"vacuum_step_hafnia_less_silica_eV": -0.472, "slab_gap_eV": 4.198, "highest_filled_state_shares": {"O": 0.95, "Si": 0.0, "Hf": 0.05, "Sr": 0.0, "Li": 0.0}, "lowest_empty_state_shares": {"O": 0.61, "Si": 0.03, "Hf": 0.26, "Sr": 0.08, "Li": 0.01}, "threshold_shift_V": -0.479, "largest_force_left_eV_per_angstrom": 0.111, "dopants": {"Li": {"effective_coordination_number": 2.85, "oxygen_bond_angstrom": 1.894, "share_of_its_oxygens_on_Si": 0.0, "share_of_its_oxygens_on_Hf": 1.0}, "Sr": {"effective_coordination_number": 5.34, "oxygen_bond_angstrom": 2.512, "share_of_its_oxygens_on_Si": 0.52, "share_of_its_oxygens_on_Hf": 0.64}}, "Si_O_Si_bridges": 44, "oxygens_on_one_Si": 8, "O_O_bonds": 0}, "structure_from_the_learned_potentials": {"cell_angstrom": [10.5, 10.5, 29.0], "elements": "O O O O Si O O Si O O O Si O O Si O O Si O O O O O O O O O O Si O Si O Si O O Si O Si O O O O Si O Si O O Si O O Si Si Si O O Si O O O O O Si Si O Si Si O Si Si Si O O O O O O O O O O Hf Hf Hf Hf Hf O Hf O O Hf Hf O O O O O O O O Hf O O O Hf Hf O Hf O O Hf Hf O Hf O O Hf O O O O O O Hf O O Hf Hf Hf O O Hf Hf Hf O Hf O O O O O O O O O O Sr Sr Sr O O Sr O Li Li O Sr O O Sr", "tags": "010000101011000010001100101101100111011101101010101010001111111000110110212121212221211122121222221122121221111222212111122112112111222211111221111111111111111", "positions_angstrom": [[1.927, 1.31, 7.889], [8.99, 0.271, 12.388], [3.949, 4.829, 6.118], [0.362, 1.265, 5.768], [1.901, 1.433, 6.256], [4.692, 8.739, 5.634], [6.562, 6.578, 12.306], [2.369, 4.428, 6.248], [2.658, 1.917, 14.238], [0.579, 6.617, 7.692], [2.361, 5.954, 13.629], [6.036, 7.93, 13.015], [9.398, 4.539, 7.469], [5.057, 4.369, 8.319], [8.849, 8.543, 6.314], [2.846, 0.21, 5.742], [1.067, 9.434, 12.454], [0.757, 1.27, 9.006], [10.086, 7.746, 5.593], [2.122, 8.178, 6.113], [7.536, 3.107, 13.153], [8.746, 5.267, 12.206], [7.41, 8.107, 5.681], [7.438, 3.297, 8.694], [5.269, 2.602, 10.108], [5.612, 6.641, 6.928], [4.9, 7.888, 9.765], [2.466, 8.28, 10.653], [5.364, 5.053, 6.888], [9.987, 3.116, 11.865], [3.932, 2.317, 13.367], [6.166, 9.104, 7.752], [8.04, 3.655, 7.217], [1.807, 4.226, 11.683], [0.068, 4.986, 9.817], [8.902, 8.206, 9.528], [9.86, 1.13, 8.201], [8.945, 3.79, 12.959], [4.115, 1.373, 12.027], [0.923, 2.578, 9.875], [2.357, 2.89, 5.695], [8.026, 9.454, 10.134], [7.591, 5.885, 11.241], [6.804, 4.389, 6.407], [2.947, 5.079, 12.442], [1.598, 4.3, 7.704], [5.924, 7.659, 14.6], [5.981, 8.136, 6.444], [6.669, 0.843, 11.482], [1.528, 5.65, 5.493], [5.231, 1.192, 10.856], [9.491, 1.085, 6.614], [6.088, 3.788, 9.432], [8.904, 10.156, 6.162], [3.611, 9.394, 7.94], [0.962, 7.053, 6.175], [4.041, 3.936, 12.975], [10.368, 8.271, 10.212], [8.178, 6.86, 10.106], [1.059, 0.03, 10.003], [6.607, 4.815, 10.555], [7.801, 10.166, 11.575], [3.869, 7.575, 10.975], [8.875, 8.168, 7.888], [4.966, 9.235, 8.831], [0.256, 5.11, 8.207], [4.536, 8.226, 12.37], [0.537, 3.789, 10.819], [3.306, 9.262, 6.341], [1.078, 9.157, 10.883], [4.93, 0.007, 9.813], [8.444, 2.309, 6.394], [2.458, 6.727, 23.444], [2.47, 0.151, 19.885], [2.454, 1.478, 23.447], [5.159, 1.988, 14.399], [5.956, 9.167, 23.503], [8.329, 6.27, 14.962], [4.203, 1.517, 21.493], [7.027, 9.139, 12.649], [9.457, 5.356, 21.973], [4.206, 2.771, 23.077], [0.707, 8.019, 23.075], [7.535, 7.62, 15.954], [7.705, 8.02, 23.075], [2.775, 10.095, 15.675], [2.224, 9.046, 17.355], [4.03, 2.367, 17.27], [7.705, 1.52, 21.492], [0.706, 2.769, 23.076], [4.21, 0.912, 15.956], [2.457, 9.168, 23.507], [8.831, 9.095, 15.598], [0.708, 4.241, 21.687], [0.702, 1.519, 21.491], [2.456, 3.919, 23.505], [9.455, 6.724, 23.445], [7.703, 6.77, 21.49], [9.338, 0.558, 19.882], [6.084, 9.76, 18.127], [5.954, 6.726, 23.445], [9.456, 3.915, 23.498], [5.989, 0.355, 19.819], [2.458, 0.106, 21.978], [9.276, 10.386, 17.071], [5.956, 1.478, 23.447], [5.956, 5.356, 21.974], [5.838, 10.166, 16.091], [10.253, 1.863, 17.753], [7.652, 6.995, 19.333], [3.983, 1.554, 19.248], [7.706, 9.493, 21.687], [5.956, 0.106, 21.977], [9.457, 9.164, 23.498], [5.957, 3.918, 23.502], [7.63, 1.819, 19.462], [4.204, 6.768, 21.488], [7.977, 8.668, 18.016], [4.095, 10.391, 17.936], [5.784, 2.798, 19.23], [6.15, 5.551, 19.813], [4.206, 4.241, 21.688], [4.206, 8.018, 23.075], [0.552, 9.915, 17.989], [7.318, 6.157, 17.514], [7.706, 2.771, 23.076], [6.306, 4.334, 17.966], [9.181, 3.13, 16.46], [4.206, 9.491, 21.688], [2.218, 2.544, 19.214], [0.762, 1.132, 19.362], [4.184, 6.527, 19.328], [9.458, 0.106, 21.975], [0.71, 9.492, 21.688], [2.456, 5.356, 21.975], [7.706, 4.242, 21.686], [5.684, 8.028, 19.042], [7.578, 0.766, 17.759], [4.552, 5.323, 17.695], [9.343, 6.039, 19.76], [9.324, 1.25, 15.527], [9.456, 1.474, 23.448], [0.705, 6.767, 21.49], [1.589, 7.702, 16.13], [2.56, 5.44, 19.845], [2.593, 8.373, 14.002], [2.36, 4.202, 17.58], [7.306, 0.836, 14.248], [9.751, 3.765, 14.379], [10.484, 4.534, 16.934], [0.191, 6.011, 15.005], [2.801, 7.8, 18.74], [9.711, 4.706, 18.657], [1.154, 6.814, 19.702], [3.705, 5.999, 11.304], [0.418, 1.099, 13.485], [7.141, 3.584, 16.262], [8.273, 3.492, 18.568], [6.234, 4.698, 14.308]]}, "structure_after_r2SCAN": {"cell_angstrom": [10.5, 10.5, 29.0], "elements": "O O O O Si O O Si O O O Si O O Si O O Si O O O O O O O O O O Si O Si O Si O O Si O Si O O O O Si O Si O O Si O O Si Si Si O O Si O O O O O Si Si O Si Si O Si Si Si O O O O O O O O O O Hf Hf Hf Hf Hf O Hf O O Hf Hf O O O O O O O O Hf O O O Hf Hf O Hf O O Hf Hf O Hf O O Hf O O O O O O Hf O O Hf Hf Hf O O Hf Hf Hf O Hf O O O O O O O O O O Sr Sr Sr O O Sr O Li Li O Sr O O Sr", "tags": "010000101011000010001100101101100111011101101010101010001111111000110110212121212221211122121222221122121221111222212111122112112111222211111221111111111111111", "positions_angstrom": [[1.927, 1.31, 7.889], [8.974, 0.253, 12.39], [3.949, 4.829, 6.118], [0.362, 1.265, 5.768], [1.901, 1.433, 6.256], [4.692, 8.739, 5.634], [6.37, 6.705, 12.183], [2.369, 4.428, 6.248], [2.514, 2.097, 13.996], [0.579, 6.617, 7.692], [2.327, 6.093, 13.597], [5.836, 8.078, 12.844], [9.398, 4.539, 7.469], [5.057, 4.369, 8.319], [8.849, 8.543, 6.314], [2.846, 0.21, 5.742], [1.114, 9.348, 12.456], [0.757, 1.27, 9.006], [10.086, 7.746, 5.593], [2.122, 8.178, 6.113], [7.37, 3.281, 13.096], [8.612, 5.437, 12.147], [7.41, 8.107, 5.681], [7.438, 3.297, 8.694], [5.225, 2.595, 10.022], [5.612, 6.641, 6.928], [4.846, 7.853, 9.688], [2.356, 8.329, 10.41], [5.364, 5.053, 6.888], [9.783, 3.2, 11.816], [3.835, 2.483, 13.192], [6.166, 9.104, 7.752], [8.04, 3.655, 7.217], [1.596, 4.319, 11.74], [0.005, 5.002, 9.796], [8.834, 8.261, 9.516], [9.86, 1.13, 8.201], [8.785, 3.951, 12.889], [4.141, 1.404, 11.989], [0.867, 2.587, 9.893], [2.357, 2.89, 5.695], [7.99, 9.548, 10.071], [7.446, 5.993, 11.173], [6.804, 4.389, 6.407], [2.785, 5.202, 12.364], [1.598, 4.3, 7.704], [5.549, 7.892, 14.42], [5.981, 8.136, 6.444], [6.72, 0.985, 11.406], [1.528, 5.65, 5.493], [5.245, 1.22, 10.813], [9.491, 1.085, 6.614], [6.08, 3.788, 9.418], [8.904, 10.156, 6.162], [3.611, 9.394, 7.94], [0.962, 7.053, 6.175], [3.935, 4.064, 12.745], [10.264, 8.285, 10.263], [8.021, 6.947, 10.026], [0.989, 0.047, 10.024], [6.532, 4.835, 10.542], [7.782, 10.243, 11.525], [3.72, 7.626, 10.832], [8.875, 8.168, 7.888], [4.966, 9.235, 8.831], [0.256, 5.11, 8.207], [4.354, 8.358, 12.182], [0.407, 3.797, 10.818], [3.306, 9.262, 6.341], [1.018, 9.157, 10.873], [4.958, -0.025, 9.842], [8.444, 2.309, 6.394], [1.982, 7.316, 23.257], [2.02, 0.699, 19.693], [1.978, 2.067, 23.26], [4.97, 2.301, 14.347], [5.48, 9.756, 23.315], [8.023, 6.784, 14.785], [3.727, 2.106, 21.305], [6.871, 9.252, 12.523], [8.981, 5.945, 21.785], [3.73, 3.36, 22.889], [0.232, 8.608, 22.887], [7.151, 8.053, 15.808], [7.229, 8.609, 22.887], [2.25, 10.494, 15.48], [1.765, 9.511, 17.227], [3.502, 2.802, 17.009], [7.23, 2.109, 21.304], [0.231, 3.358, 22.888], [3.742, 1.298, 15.762], [1.981, 9.757, 23.319], [8.387, 9.594, 15.508], [0.232, 4.83, 21.499], [0.226, 2.108, 21.303], [1.981, 4.508, 23.317], [8.979, 7.313, 23.257], [7.228, 7.358, 21.302], [8.85, 1.088, 19.661], [5.616, 10.246, 17.946], [5.479, 7.315, 23.257], [8.981, 4.504, 23.31], [5.492, 0.894, 19.624], [1.983, 0.695, 21.79], [8.808, 10.877, 17.024], [5.48, 2.066, 23.26], [5.48, 5.945, 21.786], [5.337, 10.412, 15.896], [9.82, 2.376, 17.603], [7.216, 7.564, 19.191], [3.512, 2.079, 19.026], [7.23, 10.082, 21.499], [5.48, 0.695, 21.79], [8.981, 9.753, 23.31], [5.481, 4.507, 23.314], [7.129, 2.344, 19.268], [3.728, 7.356, 21.3], [7.553, 9.226, 17.922], [3.622, 10.875, 17.729], [5.288, 3.336, 18.989], [5.704, 6.098, 19.636], [3.73, 4.83, 21.5], [3.73, 8.607, 22.887], [0.109, 10.399, 17.846], [6.935, 6.693, 17.364], [7.231, 3.36, 22.888], [5.894, 4.894, 17.813], [8.802, 3.6, 16.295], [3.73, 10.08, 21.5], [1.765, 3.082, 19.021], [0.316, 1.674, 19.206], [3.733, 7.05, 19.164], [8.982, 0.695, 21.788], [0.234, 10.081, 21.501], [1.981, 5.944, 21.787], [7.23, 4.831, 21.498], [5.235, 8.538, 18.856], [7.063, 1.301, 17.539], [4.13, 5.86, 17.511], [8.902, 6.61, 19.58], [8.952, 1.665, 15.419], [8.981, 2.063, 23.26], [0.229, 7.356, 21.303], [1.3, 8.02, 16.067], [2.09, 5.992, 19.639], [2.733, 8.463, 14.127], [1.914, 4.766, 17.397], [7.048, 1.018, 14.132], [9.532, 4.132, 14.309], [10.039, 5.056, 16.768], [-0.135, 6.445, 14.754], [2.393, 8.394, 18.67], [9.209, 5.291, 18.436], [0.669, 7.345, 19.511], [3.501, 6.07, 11.172], [0.324, 0.921, 13.699], [6.783, 4.13, 16.136], [7.824, 4.016, 18.456], [5.974, 4.922, 14.102]]}, "run_times": ["melt and quench of 2 cells with the learned potential PET-MAD, 64 runs (159 atoms): 2,457 to 6,247 s each on 4 vCPUs (AMD EPYC, Intel Xeon).", "r²SCAN relaxation, 128 runs (159 atoms): 148 to 805 s each on 16 vCPUs (AMD EPYC, Intel Xeon).", "HSE06 single point, 4 runs (159 atoms): 485 to 818 s each on 16 vCPUs (AMD EPYC, Intel Xeon)."]}